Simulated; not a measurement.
{"formula": "CsMnP4O12", "space_group": "P2_1", "property": "dielectric response", "method": {"name": "r²SCAN+U (U = 1.7 eV on Mn) finite displacements for the vibrations and the Born charges, by forces and Berry phases, and HSE06 perturbation theory for the electronic permittivity, at 0 K, in its magnetic order", "program": "dft", "known_error": "In our tests of this method on magnetic insulators in which HSE06 gave a value, most of them with a U, the electronic permittivity was typically 5% from the measured one (12 crystals, whose mean errors reached 10%), and the static one typically 7% (15, many measured at room temperature, whose mean errors reached 21%)."}, "notes": ["Perturbation theory here doesn't take r²SCAN with spin, so the electronic permittivity is HSE06's, on the same structure.", "The indices and the reflectance, at normal incidence, hold well below the gap and above the vibrations, and the polarisability is by Clausius and Mossotti's relation. A single permittivity is a mean over directions, and the single index and the reflectance follow from the mean electronic permittivity. The principal indices are listed lowest first, and the birefringence is their spread.", "Tensors have x along a and y in the plane of a and b, and a Born tensor is that of the atom at its site's listed position, with a row for each direction of the field. An element's sites are numbered in the structure's order.", "The listed frequencies are harmonic, at Γ and transverse, with each degenerate set given once. Stability away from Γ wasn't calculated.", "The static permittivity is for a cell that keeps its shape, so it leaves out any part from a piezoelectric strain.", "The remaining notes are on the crystal's structure and ground state.", "In our tests on oxides, the gap in r²SCAN with a U missed measured ones by 0.5 eV on average, and was about as often too wide as too narrow.", "r²SCAN+U can choose the wrong magnetic order, or give one to a crystal that really has none."], "caution": "The crystal's structure or ground state is in some doubt; see the notes after the results.", "values": {"static_permittivity": 5.94, "electronic_permittivity": 2.58, "ionic_permittivity": 3.36, "refractive_index": 1.61, "principal_refractive_indices": [1.589, 1.59, 1.64], "birefringence": 0.051, "reflectance_below_the_gap": 0.054, "electronic_polarisability_Å3_per_formula_unit": 21.4, "static_permittivity_tensor": [[5.81, 0, 0.72], [0, 6.31, 0], [0.72, 0, 5.69]], "electronic_permittivity_tensor": [[2.59, 0, 0.08], [0, 2.52, 0], [0.08, 0, 2.62]], "born_charges_e": [{"site": "Cs", "mean": 1.39, "tensor": [[1.35, -0.02, -0.2], [-0.07, 1.4, 0.08], [-0.13, 0.03, 1.42]]}, {"site": "Mn", "mean": 3.32, "tensor": [[3.8, -0.12, 0.65], [0.6, 2.87, 0.45], [0.57, 0.45, 3.28]]}, {"site": "P1", "mean": 3.63, "tensor": [[3.28, 0.08, 0.6], [-0.08, 3.36, 0.34], [0.22, -0.37, 4.26]]}, {"site": "P2", "mean": 3.61, "tensor": [[3.39, -0.25, 0.29], [0.24, 3.27, 0.02], [1.12, -0.91, 4.16]]}, {"site": "P3", "mean": 3.87, "tensor": [[3.78, -0.46, 0.09], [0.21, 4.46, 0.02], [-0.17, 0.06, 3.37]]}, {"site": "P4", "mean": 3.78, "tensor": [[3.77, -0.59, -0.03], [0.22, 4.38, -0.26], [-0.18, 0, 3.17]]}, {"site": "O1", "mean": -1.69, "tensor": [[-1.48, -0.2, -0.95], [-0.31, -0.98, -0.48], [-1.06, -0.39, -2.6]]}, {"site": "O2", "mean": -1.66, "tensor": [[-1.15, 0.32, -0.78], [0.28, -1.4, 0.59], [-0.59, 0.82, -2.44]]}, {"site": "O3", "mean": -1.32, "tensor": [[-1.26, -0.38, 0.11], [-0.29, -1.47, 0.23], [0.18, 0.26, -1.24]]}, {"site": "O4", "mean": -1.57, "tensor": [[-2.21, -0.4, 0.25], [-0.44, -1.47, 0.05], [0.32, -0.03, -1.02]]}, {"site": "O5", "mean": -1.54, "tensor": [[-2.18, 0.34, 0.27], [0.43, -1.44, -0.07], [0.31, 0, -0.99]]}, {"site": "O6", "mean": -1.67, "tensor": [[-2.2, 0.89, -0.4], [0.93, -1.78, 0.35], [-0.38, 0.28, -1.02]]}, {"site": "O7", "mean": -1.67, "tensor": [[-2.19, -0.88, -0.38], [-0.94, -1.81, -0.31], [-0.35, -0.23, -1.01]]}, {"site": "O8", "mean": -1.31, "tensor": [[-1.19, 0.2, 0.15], [0.1, -1.22, -0.31], [-0.1, -0.16, -1.52]]}, {"site": "O9", "mean": -1.98, "tensor": [[-1.15, 0.09, 0], [0, -3.93, 0.14], [-0.02, 0.09, -0.85]]}, {"site": "O10", "mean": -1.85, "tensor": [[-1.43, -0.9, -0.72], [-0.71, -1.79, -0.69], [-1.1, -1.22, -2.32]]}, {"site": "O11", "mean": -1.63, "tensor": [[-1.62, -0.28, 0.58], [-0.38, -1.12, 0.47], [0.73, 0.29, -2.17]]}, {"site": "O12", "mean": -1.71, "tensor": [[-1.3, 0.4, 0.47], [0.55, -1.33, -0.67], [0.61, -0.6, -2.49]]}], "infrared_active_frequencies_cm-1": [37, 49, 50, 55, 56, 62, 64, 64, 72, 81, 88, 107, 108, 120, 125, 130, 134, 148, 151, 163, 165, 173, 192, 202, 204, 214, 225, 237, 244, 244, 258, 260, 274, 274, 275, 295, 300, 302, 305, 312, 312, 332, 335, 345, 356, 361, 371, 378, 394, 394, 408, 410, 423, 437, 442, 449, 449, 471, 485, 493, 522, 523, 527, 528, 539, 554, 561, 568, 583, 591, 598, 610, 611, 681, 686, 698, 716, 736, 756, 770, 780, 883, 923, 937, 951, 981, 1002, 1020, 1032, 1047, 1066, 1075, 1078, 1094, 1128, 1148, 1152, 1218, 1223, 1231, 1236, 1303, 1312, 1314, 1329], "permittivity_that_each_adds": [0.01, 0.06, 0.21, 0.21, 0.02, 0.28, 0.01, 0.03, 0.03, 0.08, 0.01, 0.06, 0.02, 0.01, 0.0, 0.04, 0.01, 0.0, 0.02, 0.0, 0.03, 0.03, 0.0, 0.03, 0.0, 0.04, 0.19, 0.04, 0.02, 0.04, 0.02, 0.0, 0.0, 0.03, 0.0, 0.0, 0.01, 0.09, 0.01, 0.0, 0.04, 0.03, 0.03, 0.06, 0.09, 0.03, 0.06, 0.0, 0.0, 0.07, 0.01, 0.03, 0.0, 0.02, 0.0, 0.11, 0.0, 0.19, 0.0, 0.01, 0.01, 0.03, 0.0, 0.05, 0.0, 0.0, 0.01, 0.0, 0.03, 0.0, 0.01, 0.01, 0.05, 0.0, 0.0, 0.0, 0.0, 0.0, 0.0, 0.02, 0.0, 0.1, 0.15, 0.04, 0.0, 0.04, 0.08, 0.04, 0.0, 0.01, 0.01, 0.0, 0.0, 0.01, 0.02, 0.0, 0.0, 0.0, 0.0, 0.0, 0.07, 0.02, 0.0, 0.0, 0.02], "other_optical_frequencies_cm-1": [], "highest_polar_longitudinal_frequency_cm-1": 1351}, "structure": {"cell": {"a": 5.242, "b": 13.626, "c": 7.447, "beta": 102.32}, "sites": [["Cs", "2a", 0.1137, -0.0011, 0.3323], ["Mn", "2a", 0.0021, 0.2653, 0.0141], ["P", "2a", 0.2896, 0.6796, 0.3617], ["P", "2a", 0.3654, 0.3213, 0.4037], ["P", "2a", 0.4964, 0.9052, 0.9277], ["P", "2a", 0.5004, 0.6254, 0.0532], ["O", "2a", 0.1268, 0.2807, 0.2739], ["O", "2a", 0.135, 0.7602, 0.2456], ["O", "2a", 0.1594, 0.5904, 0.404], ["O", "2a", 0.2387, 0.897, 0.9769], ["O", "2a", 0.2467, 0.1327, 0.0038], ["O", "2a", 0.2736, 0.6817, 0.9394], ["O", "2a", 0.284, 0.3433, 0.9666], ["O", "2a", 0.337, 0.3757, 0.5675], ["O", "2a", 0.3967, 0.5147, 0.0425], ["O", "2a", 0.4431, 0.7283, 0.5477], ["O", "2a", 0.4684, 0.153, 0.7362], ["O", "2a", 0.4702, 0.8871, 0.7134]], "relaxed_in": "r²SCAN+U (U = 1.7 eV on Mn)", "starting_structure": "a measured one from the Crystallography Open Database"}, "ground_state": {"method": "r²SCAN+U", "program": "dft", "energy_above_hull_meV_per_atom": 0, "magnetic_order": "ferromagnetic", "kind_of_order_is_decided_in_this_method": false}, "notes_on_the_results": {"notes": ["Of the 3.36 that the ions add to the mean permittivity, 0.28 comes from the vibration at 62 cm⁻¹ (kinetic energy 62% Cs, 23% O and 11% P). The lowest vibration that adds 0.1 or more is at 50 cm⁻¹ (76% Cs and 14% O), and adds 0.21. The polar vibrations' mean frequency, weighted by what each adds and taken over inverse squares, is 106 cm⁻¹. That leaves out those under 50 cm⁻¹, which together add only 0.07.", "The lowest optical vibration's kinetic energy is 62% Cs, 21% O and 10% P, and the highest one's 56% O and 44% P.", "For comparison, the crystal was relaxed again and calculated wholly in PBEsol, with a U of 3.9 eV on Mn. Its volume there is 0.9% larger. Its gap on the k-mesh is then 1.81 eV. That gives a mean electronic permittivity of 2.86 and a static one of 6.62, with the lowest vibration at 34 cm⁻¹. That relaxation, and any run in PBEsol with phonons or Berry phases, count in this record's times, but not in its values.", "The remaining notes are on the crystal's structure and ground state.", "The magnetic order is undecided, since the lowest states are too close to rank with confidence."]}, "run_times": {"this_property": ["r²SCAN+U finite-difference Γ-point phonons with their ground state (36 atoms, 30 k-points, spin-polarised): 25 min on 16 vCPUs (AMD EPYC).", "r²SCAN+U single point with Berry-phase polarisation, 109 runs (36 atoms, 72 k-points, spin-polarised): 34 s to 3.0 min each on 16 vCPUs, summing to 2.7 h.", "HSE06 single point (36 atoms, 12 k-points, spin-polarised): 5.2 min on 16 vCPUs (AMD EPYC).", "HSE06 DFPT permittivity and Born charges with their ground state (36 atoms, 12 k-points, further k-points of its own for the field's response, spin-polarised): 7.4 min on 32 vCPUs (AMD EPYC).", "PBEsol+U single point, 3 runs (36 atoms, spin-polarised): from 21 s (24 k-points) to 52 s (80 k-points) on 16 vCPUs (Intel Xeon), summing to 1.7 min.", "PBEsol+U search for the lowest filling of the orbitals (36 atoms, 6 k-points, spin-polarised, light settings): 88 s on 4 vCPUs (Intel Xeon).", "PBEsol+U relaxation (36 atoms, 24 k-points, spin-polarised, 7 steps): 57 s on 16 vCPUs (Intel Xeon).", "PBEsol+U single point with band energies, 2 runs (36 atoms, 80 k-points, spin-polarised): 1.7 min (bands at 22 k-points) and 2.4 min (bands at 56 k-points) on 16 vCPUs (Intel Xeon).", "PBEsol+U DFPT Γ-point phonons, permittivity and Born charges with their ground state (36 atoms, 30 k-points, further k-points of its own for the field's response, spin-polarised): 15 min on 16 vCPUs (Intel Xeon).", "Together these used 60 vCPU-hours."]}}